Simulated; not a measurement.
{"formula": "Ag2MgCr2O8", "space_group": "Amm2", "property": "lattice thermal conductivity", "of": {"temperature_K": 300}, "method": {"name": "the phonons' Boltzmann equation with three-phonon, four-phonon and isotope scattering, and wave-like tunnelling between branches, on forces from r²SCAN", "program": "The DFT code, phono3py 4.13 and FourPhonon 1.3, with our own scripts for the force constants", "known_error": "In our tests near 300 K, some in PBEsol, crystals that were too anharmonic for this method or had imaginary modes came out at 0.3 to 4 times the measured value."}, "notes": ["The crystal is taken as perfectly ordered, and any mixing of its elements on one kind of site, as in a solid solution, would usually lower the conductivity, and greatly if their masses differ widely.", "An element's sites are numbered in the order in which the structure lists them.", "Wavevectors q are in the reciprocal axes of the conventional cell.", "The remaining notes are on the crystal's structure and ground state.", "The gap in r²SCAN is typically 20 to 30% too narrow, by our tests."], "caution": "Some of these results are doubtful; see the notes after them.", "structure": {"cell": {"a": 6.392, "b": 6.246, "c": 8.988}, "sites": [["Ag", "4c", 0.2611, 0, 0], ["Mg", "2a", 0, 0, 0.3453], ["Cr", "2a", 0, 0, 0.6438], ["Cr", "2b", 0.5, 0, 0.362], ["O", "4c", 0.2042, 0, 0.7488], ["O", "4c", 0.2786, 0, 0.2579], ["O", "4d", 0, 0.2089, 0.5233], ["O", "4e", 0.5, 0.2099, 0.4674]], "relaxed_in": "r²SCAN", "starting_structure": "a calculated one from the Materials Project"}, "values": {"conductivity_W_per_m_K": null}, "ground_state": {"method": "r²SCAN", "program": "dft", "energy_above_hull_meV_per_atom": 91, "magnetic_order": "none"}, "notes_on_the_results": {"notes": ["The conductivity isn't settled, since the calculation gives its phonons a mean width of 8.6% of their frequencies, which is too wide for the method, whose limit is 8%. That width may be the method's error, since the crystal has stiff bonds, with phonons up to 983 cm⁻¹, and where such bonds swing, as in a molecular ion, this method can overstate four-phonon scattering. Without four-phonon scattering, whose calculated rates are unsure once they are so high, the mean width would be 5.2%. The fitted force constants give no imaginary phonon.", "The solution itself came to 0.98 W/(m K), as a mean over directions. That and the figures below may be far off, and count as no values. In our tests, crystals that were too anharmonic mostly came out at 0.4 to 0.9 times their measured conductivities, but CuI at 4 times. The force constants were fitted to the forces in 108 randomly displaced supercells, with Born charges found by perturbation theory with r²SCAN.", "By direction, the solution came to 1.24 W/(m K) along a, 0.82 along b and 0.87 along c.", "The heat capacity is 2.27 MJ/(m³ K). In displacements as large as classical thermal motion's, the cubic forces are 16% of the harmonic ones. The strongest bonds set that figure, which says little of a loosely held atom. Over all the modes, most of which carry little heat, the phonons' widths are on average 8.6% of their frequencies, and would be 5.2% without four-phonon scattering. Four-phonon collisions make 26% of the scattering of those that carry the heat.", "Half of the heat is carried by phonons below 54 cm⁻¹, and nine tenths below 355, in a spectrum that reaches 983 and whose widest gap runs from 556 to 779. Half is carried by free paths of over 1.7 nm, in modes that hold 3.3% of the heat capacity. Half is carried by phonons that are faster than 1.7 km/s, and half by those that live longer than 1.2 ps. These medians follow whichever modes still carry the heat, so more scattering can raise them.", "By frequency, in steps of 50 cm⁻¹ from zero, the shares of the heat are 47, 15, 7, 3, 5, 8, 4, 3, 1 and 2%, with 3% above 500. By branch, counted from the lowest at each wavevector, the first 6 carry 14, 23, 16, 3, 2 and 2%, and the other 33 together 41%.", "These are the 8 modes with the largest shares of the heat on this mesh of 630 wavevectors, each with its number of equivalent wavevectors, its frequency, speed and lifetime, and their joint share: branch 3 at q = (0, 0, 1/5), ×2, 36 cm⁻¹, 4.7 km/s, 9.9 ps, 5.5%; branch 2 at q = (0, 1/9, 0), ×2, 10 cm⁻¹, 1.6 km/s, 50 ps, 2.4%; branch 3 at q = (0, 1/9, 0), ×2, 26 cm⁻¹, 4.3 km/s, 6.7 ps, 2.2%; branch 3 at q = (0, 1/9, 1/5), ×4, 40 cm⁻¹, 4.0 km/s, 2.4 ps, 1.5%; branch 2 at q = (0, 1/9, 1/5), ×4, 22 cm⁻¹, 2.5 km/s, 6.2 ps, 1.5%; branch 2 at q = (1/7, 1/9, 1/5), ×8, 25 cm⁻¹, 2.2 km/s, 3.7 ps, 1.3%; branch 2 at q = (1/7, 0, 1/5), ×4, 23 cm⁻¹, 1.9 km/s, 7.7 ps, 1.2%; branch 1 at q = (1/7, 1/9, 1/5), ×8, 23 cm⁻¹, 1.6 km/s, 6.3 ps, 1.2%. The modes nearest Γ also stand for the longer waves that the mesh misses, so their shares, and those of the lowest frequencies, depend on the mesh. The four-phonon rates are sampled at random, so the lifetime and share of a mode that is scattered mostly that way can be far off.", "It would be 27% higher without four-phonon scattering, 1% higher with one isotope of each element, and the same by relaxation times, which treat every collision as resisting the flow. Tunnelling between modes gives 40% of it, or 0.39 W/(m K), which is left out of the shares of the heat above. Our own correction for the longest sound waves, which phono3py's mesh samples poorly, gives 6% of the conductivity. In grains of 100 nm, whose walls scatter every phonon, it is 0.93 W/(m K), or 95% as much. That includes 0.39 W/(m K) of tunnelling, which was calculated again with the walls' scattering added to the modes' widths. Of the heat in those grains, tunnelling aside, half is carried below 63 cm⁻¹ and nine tenths below 374, and the lowest three branches carry 48%. With tunnelling, the conductivity within such a grain is 1.22 W/(m K) along a, 0.77 along b and 0.80 along c. Tunnelling isn't calculated again for the mean values without four-phonon scattering and with one isotope of each element, but is held at 0.39 W/(m K).", "By the fitted force constants, the lowest optical mode at Γ is 53 cm⁻¹, moving the atoms mostly along a, with 52% of its kinetic energy on O (48% on O1), 29% on Cr (26% on Cr1) and 16% on Ag; and the lowest mode of the waves that double the cell, at q = (1/2, 0, 1), is 39 cm⁻¹, moving the atoms mostly along b, with 57% of its kinetic energy on Ag, 20% on O and 14% on Mg. Under 40 cm⁻¹ the fit can be off by tens of cm⁻¹, and can hide a weak instability. A mode can be low because its atoms are heavy, so these shares needn't show which atom is held most loosely.", "At 300 K its phonons are strongly damped. Heat then also shifts their frequencies, which is left out, and can change the value by a third or more. The widths and the four-phonon share may be too high, and the conductivity too low, since the crystal has stiff bonds, with phonons up to 983 cm⁻¹, and where such bonds swing, as in a molecular ion, this method can overstate four-phonon scattering.", "A separate calculation of its harmonic spectrum, by frozen waves, found no imaginary mode at its own wavevectors."]}, "run_times": {"this_property": ["Drawing of randomly displaced supercells: 2 s on 4 vCPUs (AMD EPYC).", "r²SCAN single point, 90 runs: from 6 s (52 atoms, 2×2×2 k-mesh) to 45 s (65 atoms, 18 k-points) on 16 vCPUs, summing to 22 min.", "r²SCAN single point, 22 runs (39 atoms): from 29 s (2×2×2 k-mesh) to 52 s (12 k-points) on 4 vCPUs (Intel Xeon), summing to 15 min.", "r²SCAN DFPT permittivity and Born charges with their ground state (13 atoms, 128 k-points, further k-points of its own for the field's response): 24 s on 16 vCPUs (Intel Xeon).", "phono3py and FourPhonon, phonon Boltzmann transport with three-phonon scattering and randomly sampled four-phonon processes, after a fit of force constants to given forces (13 atoms, 630 three-phonon q-points): 4.2 min on 16 vCPUs (AMD EPYC).", "Together these used 8.1 vCPU-hours."]}}